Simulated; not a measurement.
{"fragment": "SiHCl2", "formula": "SiHCl2", "face": "Mo(110)", "about": "Part of a network of reactions for the thermal atomic layer deposition of Mo on itself. The slab was cut from the crystal at rev-vdW-DF2's lattice (a = 3.149 Å), and is 6.7 Å thick, with its lowest 50% of atoms held. In rev-vdW-DF2's tests of this slab with Cl, CO and an adatom, a finer k-mesh than the energies' moved an energy of adsorption by up to 0.03 eV (1.5%), a wider cell (where the site was the same) by 0.02 eV (0.8%), and more held layers by 0.02 eV (0.9%), where the percentages are of those energies' mean size. ", "method": "Plane-wave PAW DFT. rev-vdW-DF2 made the structures and vibrations, from starts that learned potentials proposed, and r²SCAN+rVV10, optB88-vdW and RPBE are single points on those structures. optB88-vdW is close kin to rev-vdW-DF2, so their agreement shows little, and RPBE has no dispersion, so it binds large fragments too weakly. A star marks what is adsorbed. Each fragment is alone in its cell on a clean face, where a film that grows is crowded and rough. Energies are electronic, with no zero-point energy unless they say so. The slab is Mo64, with its lowest 32 atoms held, in a cell of 1.12 nm² by 25 Å, with a dipole correction. Its k-mesh is 2×2 shifted for structures and 3×3 for energies, which are extrapolated from a Gaussian smearing of 0.2 eV. Each energy had a search for lower electronic states. rev-vdW-DF2's also tested for a magnet, and the other methods have spin only where it found one. Free molecules and solids were relaxed in rev-vdW-DF2 too, in cells and meshes of their own, and each method has one cutoff for them and the slab. Atoms count as bonded within 1.22 times the sum of their covalent radii plus 0.1 Å, and hollows of different stacking aren't told apart. Wavenumbers are with the slab held still, so by the reduced mass the stretch of a bond to one of its atoms is too low, by up to about half where that atom is much the lighter.", "search": "The learned potential PET-MAD relaxed 48 starts, which were made by docking it at random sites. It then tried 32 changes to the lowest. Another learned potential relaxed 96 more starts. DFT relaxed 2 of the proposed structures.", "known_errors": ["Against 9 binding energies of H, O and small molecules on Ru, Rh and Ir, derived from measurements, the mean absolute error was 0.33 eV (29% of the mean size) in rev-vdW-DF2, 0.49 (43%) in r²SCAN+rVV10, 0.33 (29%) in optB88-vdW and 0.29 (25%) in RPBE. In rev-vdW-DF2, all of them were too strong. RPBE's error is mostly that of NH₃ and two alkanes, which it binds too weakly or not at all. In rev-vdW-DF2, 7 differences between them of over 0.2 eV (0.61 on average) were 25% off, and 100% had the right sign. So rev-vdW-DF2 missed our pass mark (0.2 eV and 25%, with differences under 50% off and 85% right in sign). Trends between faces are barely tested. No measured case had a halogen, a precursor or a large ligand, or was on Mo or a compound.", "A random 75 early fragments were searched again, about three times as hard and from another seed. In rev-vdW-DF2 that found a state over 0.1 eV lower (3% of a mean formation energy) in 6 of them, by at most 0.8 eV. The larger ones among them had had about 50 to 65 starts on PET-MAD, where later ones have 112."], "first_starts_that_became_something_else_on_PET-MAD": {"SiHCl* + Cl*": 16, "SiCl* + Cl* + H*": 15, "2 Cl* + H* + Si*": 8, "SiH* + 2 Cl*": 6, "others": 1}, "formation_energy_eV": {"reaction": "2 HCl(g) + SiH4(g) → SiHCl2* + 2.5 H2(g)", "rev-vdW-DF2": -3.74, "r²SCAN+rVV10": -3.98, "optB88-vdW": -3.71, "RPBE": -2.77, "range": "1.21 eV, 34% of their mean size (0.27 eV without RPBE)", "signs": "agree"}, "in_rev-vdW-DF2": {"bonded": "Si to 3 Mo; H to 1 Mo; Cl to 1 Mo", "bonds_to_the_slab_Å": {"Si2–Mo(s)": [2.45, 2.58, 3.07], "H3–Mo(s)": [1.86], "Cl4–Mo(s)": [2.56]}, "own_bonds_Å": {"Cl1–Si2": 2.08, "Si2–H3": 1.68, "Si2–Cl4": 2.26}, "bader_charge_e": -0.62, "bader_charges_e": {"Cl1": -0.73, "Si2": 1.34, "H3": -0.55, "Cl4": -0.68}, "work_function_eV": {"clean": 4.84, "with_it": 5.07}, "d_band_centre_of_the_bonded_atoms_when_clean_eV": -0.21, "largest_move_of_a_slab_atom_Å": 0.09, "wavenumbers_cm-1": "48 59 66 117 177 195 236 314 519 536 1176 1444", "structure_Å": "Cl1 0.00 0.00 3.97; Si2 -0.14 -0.84 2.06; H3 -1.78 -0.56 1.90; Cl4 -0.45 -3.01 2.61; Mo(s) -0.72 -3.10 0.06; Mo(s) -1.70 -0.47 0.05; Mo(s) 1.15 -0.50 0.00"}, "doubts": ["Some of these results are doubtful; see the notes after them."], "notes_on_the_results": {"doubts": ["In DFT 1 of its 2 starts didn't stay whole, and the lowest of those became SiHCl* + Cl*, so this minimum may be a high and short-lived one, whose energy is no guide to how strongly the face binds it."]}, "run_times": ["a search for a fragment's poses with the learned potential PET-MAD (68 atoms): 162 s on 16 vCPUs (AMD EPYC).", "relaxations with a learned potential, and not DFT (68 atoms): 17 s on one shared H100.", "rev-vdW-DF2 relaxation of a slab, 3 runs (64 to 68 atoms): 29 to 145 s each on 16 vCPUs (AMD EPYC).", "rev-vdW-DF2 single point on a slab, with a search for lower electronic states, 3 runs (64 to 68 atoms): 20 to 281 s each on 16 vCPUs (AMD EPYC).", "r²SCAN+rVV10 single point on a slab, with a search for lower electronic states, 2 runs (64 to 68 atoms): 138 to 166 s each on 16 vCPUs (AMD EPYC).", "optB88-vdW single point on a slab, with a search for lower electronic states, 2 runs (64 to 68 atoms): 41 to 43 s each on 16 vCPUs (AMD EPYC).", "RPBE single point on a slab, with a search for lower electronic states, 2 runs (64 to 68 atoms): 27 to 45 s each on 16 vCPUs (AMD EPYC).", "rev-vdW-DF2 force constants of an adsorbate by finite differences in the DFT code (68 atoms): 300 s on 16 vCPUs (AMD EPYC)."]}